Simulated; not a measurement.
{"formula": "RbHSO4", "space_group": "P2_1/c", "property": "phonon spectrum", "method": {"name": "harmonic phonons by finite displacements in r²SCAN", "program": "The DFT code for the forces and phonopy 4.13 for the interpolation, with our own scripts for the force constants and sums", "known_error": "In our tests of r²SCAN on insulators without moments, the highest optical frequency at Γ, without any longitudinal shift, was typically 1.3% from the measured one (91 crystals) and the entropy at 298 K 1.2% (62), with nine in ten within about 6 and 4%, but one soft polar mode was 30% too low."}, "notes": ["The force constants are from frozen waves at 8 distinct wavevectors, on a superlattice that is at least 14 Å across.", "The LO–TO splitting is from Born charges and ε∞ found by perturbation theory with r²SCAN.", "The optical frequencies at Γ are without the shift of the longitudinal modes.", "The sums over the modes are given whether or not the crystal survives to each temperature, and leave out anharmonicity and thermal expansion.", "An instability between the calculated wavevectors could be missed, as could a weak one to a uniform strain.", "The Debye temperature is that of a Debye spectrum with the same mean frequency, and can lie far from the usual one, which rests on the sound waves.", "The dispersion's lines are in the reciprocal axes of the conventional cell, and run from Γ up to the wave that doubles the primitive cell. A point with * is interpolated, which is least sure for the lowest branches, and can make a real mode imaginary. At ζ = 0 the longitudinal modes have their shift for that direction.", "Wavevectors q are in the reciprocal axes of the conventional cell.", "The remaining notes are on the crystal's structure and ground state.", "The gap in r²SCAN is typically 20 to 30% too narrow, by our tests."], "structure": {"cell": {"a": 7.435, "b": 7.801, "c": 7.492, "beta": 108.77}, "sites": [["Rb", "4e", 0.201, 0.1256, 0.1968], ["H", "4e", 0.3836, 0.6971, 0.932], ["S", "4e", 0.2505, 0.6242, 0.2077], ["O", "4e", 0.097, 0.7532, 0.6334], ["O", "4e", 0.2028, 0.0126, 0.816], ["O", "4e", 0.3302, 0.559, 0.0649], ["O", "4e", 0.4245, 0.7278, 0.3428]], "relaxed_in": "r²SCAN", "starting_structure": "a calculated one from the Materials Cloud three-dimensional crystals database, as copied in the data set Massive Atomic Diversity"}, "values": {"has_imaginary_modes": false, "highest_frequency_cm-1": 3021, "optical_frequencies_at_gamma_cm-1": [46, 50, 55, 56, 59, 62, 64, 66, 68, 69, 72, 73, 76, 78, 85, 86, 89, 98, 100, 103, 105, 106, 108, 112, 113, 124, 127, 127, 134, 191, 197, 198, 201, 407, 409, 413, 416, 427, 429, 463, 465, 563, 564, 567, 571, 576, 579, 583, 585, 593, 595, 597, 598, 843, 848, 850, 855, 890, 891, 901, 903, 1027, 1028, 1061, 1070, 1180, 1184, 1191, 1191, 1230, 1241, 1256, 1261, 1322, 1327, 1328, 1345, 2904, 2907, 2989, 2990], "highest_longitudinal_frequency_at_gamma_cm-1": 3021, "frequencies_at_zone_boundary_cm-1": {"q = (1/2, 0, 0)": [23, 28, 50, 52, 56, 56, 59, 64, 64, 65, 68, 69, 70, 74, 77, 78, 88, 91, 91, 93, 97, 98, 102, 105, 105, 111, 114, 119, 119, 122, 126, 131, 192, 193, 198, 202, 407, 410, 412, 416, 426, 430, 462, 464, 566, 566, 567, 568, 578, 579, 584, 586, 594, 598, 598, 599, 846, 847, 848, 872, 890, 890, 901, 905, 1026, 1031, 1061, 1069, 1170, 1200, 1201, 1204, 1231, 1246, 1254, 1256, 1323, 1324, 1342, 1354, 2904, 2908, 2984, 2993], "q = (0, 1/2, 0)": [31, 31, 45, 45, 53, 53, 58, 58, 64, 64, 67, 67, 71, 71, 83, 83, 86, 86, 90, 90, 98, 98, 101, 101, 107, 107, 121, 121, 125, 125, 128, 128, 194, 194, 203, 203, 408, 408, 414, 414, 428, 428, 464, 464, 564, 564, 569, 569, 577, 577, 585, 585, 595, 595, 603, 603, 848, 848, 852, 852, 895, 895, 903, 903, 1028, 1028, 1068, 1068, 1182, 1182, 1190, 1190, 1241, 1241, 1279, 1279, 1325, 1325, 1337, 1337, 2905, 2905, 3005, 3005], "q = (0, 1/2, 1/2)": [35, 35, 50, 50, 54, 54, 59, 59, 64, 64, 71, 71, 73, 73, 79, 79, 87, 87, 87, 87, 94, 94, 101, 101, 107, 107, 110, 110, 129, 129, 130, 130, 201, 201, 206, 206, 410, 410, 414, 414, 443, 443, 446, 446, 566, 566, 568, 568, 581, 581, 584, 584, 596, 596, 597, 597, 848, 848, 860, 860, 895, 895, 897, 897, 1047, 1047, 1056, 1056, 1183, 1183, 1192, 1192, 1246, 1246, 1262, 1262, 1334, 1334, 1336, 1336, 2958, 2958, 2963, 2963], "q = (1/2, 1/2, 0)": [37, 37, 48, 48, 51, 51, 61, 61, 66, 66, 67, 67, 74, 74, 82, 82, 86, 86, 95, 95, 97, 97, 104, 104, 106, 106, 115, 115, 126, 126, 131, 131, 193, 193, 201, 201, 408, 408, 414, 414, 427, 427, 463, 463, 565, 565, 567, 567, 580, 580, 585, 585, 596, 596, 600, 600, 845, 845, 858, 858, 890, 890, 903, 903, 1028, 1028, 1066, 1066, 1179, 1179, 1196, 1196, 1243, 1243, 1266, 1266, 1323, 1323, 1346, 1346, 2905, 2905, 2995, 2995], "q = (0, 0, 1/2)": [38, 38, 45, 45, 52, 52, 55, 55, 57, 57, 66, 66, 72, 72, 73, 73, 82, 82, 88, 88, 91, 91, 104, 104, 113, 113, 115, 115, 126, 126, 133, 133, 196, 196, 211, 211, 410, 410, 416, 416, 445, 445, 447, 447, 564, 564, 572, 572, 582, 582, 583, 583, 594, 594, 598, 598, 846, 846, 861, 861, 895, 895, 898, 898, 1044, 1044, 1065, 1065, 1188, 1188, 1194, 1194, 1235, 1235, 1266, 1266, 1326, 1326, 1341, 1341, 2950, 2950, 2980, 2980], "q = (1/2, 1/2, 1/2)": [39, 39, 51, 51, 53, 53, 64, 64, 67, 67, 72, 72, 72, 72, 78, 78, 84, 84, 87, 87, 96, 96, 98, 98, 106, 106, 115, 115, 128, 128, 134, 134, 200, 200, 206, 206, 411, 411, 412, 412, 444, 444, 445, 445, 564, 564, 569, 569, 582, 582, 584, 584, 596, 596, 598, 598, 852, 852, 855, 855, 894, 894, 897, 897, 1047, 1047, 1051, 1051, 1180, 1180, 1198, 1198, 1246, 1246, 1267, 1267, 1326, 1326, 1340, 1340, 2948, 2948, 2969, 2969], "q = (1/2, 0, 1/2)": [44, 44, 46, 46, 56, 56, 59, 59, 64, 64, 71, 71, 75, 75, 80, 80, 83, 83, 90, 90, 92, 92, 97, 97, 108, 108, 113, 113, 126, 126, 130, 130, 201, 201, 204, 204, 412, 412, 412, 412, 443, 443, 448, 448, 564, 564, 569, 569, 583, 583, 584, 584, 594, 594, 597, 597, 848, 848, 860, 860, 894, 894, 896, 896, 1045, 1045, 1054, 1054, 1177, 1177, 1216, 1216, 1240, 1240, 1260, 1260, 1330, 1330, 1336, 1336, 2949, 2949, 2972, 2972]}, "dispersion_cm-1": {"(ζ, 0, 0)": {"ζ = 0": [0, 0, 0, 46, 50, 55, 57, 59, 62, 64, 67, 68, 69, 73, 74, 76, 78, 85, 86, 93, 98, 103, 105, 106, 108, 112, 112, 124, 126, 127, 127, 138, 191, 197, 198, 201, 407, 409, 413, 416, 427, 430, 463, 465, 564, 566, 567, 571, 576, 579, 585, 585, 593, 595, 597, 601, 843, 849, 850, 871, 890, 891, 901, 905, 1027, 1031, 1061, 1070, 1180, 1191, 1191, 1209, 1230, 1241, 1256, 1261, 1322, 1327, 1345, 1350, 2904, 2908, 2989, 2990], "ζ = 1/4*": [15, 20, 39, 51, 52, 53, 58, 59, 63, 65, 67, 69, 71, 75, 75, 76, 81, 88, 90, 95, 99, 101, 101, 105, 107, 112, 113, 121, 123, 127, 128, 133, 192, 195, 198, 202, 407, 409, 412, 416, 427, 430, 463, 465, 565, 566, 567, 570, 577, 579, 584, 586, 593, 596, 598, 600, 844, 848, 849, 871, 890, 890, 901, 905, 1027, 1031, 1061, 1069, 1174, 1194, 1199, 1207, 1230, 1243, 1255, 1259, 1322, 1326, 1343, 1352, 2904, 2908, 2986, 2992], "ζ = 1/2": [23, 28, 50, 52, 56, 56, 59, 64, 64, 65, 68, 69, 70, 74, 77, 78, 88, 91, 91, 93, 97, 98, 102, 105, 105, 111, 114, 119, 119, 122, 126, 131, 192, 193, 198, 202, 407, 410, 412, 416, 426, 430, 462, 464, 566, 566, 567, 568, 578, 579, 584, 586, 594, 598, 598, 599, 846, 847, 848, 872, 890, 890, 901, 905, 1026, 1031, 1061, 1069, 1170, 1200, 1201, 1204, 1231, 1246, 1254, 1256, 1323, 1324, 1342, 1354, 2904, 2908, 2984, 2993]}, "(0, ζ, 0)": {"ζ = 0": [0, 0, 0, 46, 50, 55, 57, 59, 63, 64, 66, 68, 70, 73, 75, 76, 78, 86, 86, 89, 100, 100, 103, 106, 108, 112, 113, 121, 124, 127, 134, 140, 191, 197, 198, 205, 407, 409, 413, 416, 427, 429, 463, 466, 563, 564, 567, 571, 576, 579, 583, 585, 595, 597, 598, 606, 848, 849, 850, 855, 891, 900, 901, 903, 1027, 1028, 1066, 1070, 1182, 1184, 1191, 1191, 1230, 1256, 1261, 1286, 1322, 1328, 1330, 1345, 2904, 2907, 2989, 3021], "ζ = 1/4*": [18, 24, 35, 44, 53, 54, 55, 60, 62, 64, 66, 68, 69, 71, 78, 81, 82, 87, 88, 90, 97, 102, 102, 105, 106, 109, 114, 120, 124, 127, 132, 135, 192, 195, 200, 205, 407, 409, 413, 415, 427, 429, 463, 465, 563, 564, 567, 570, 576, 578, 584, 585, 595, 596, 600, 605, 848, 849, 850, 854, 892, 898, 902, 903, 1027, 1028, 1067, 1069, 1181, 1183, 1190, 1191, 1233, 1249, 1269, 1284, 1322, 1328, 1331, 1343, 2904, 2906, 2994, 3016], "ζ = 1/2": [31, 31, 45, 45, 53, 53, 58, 58, 64, 64, 67, 67, 71, 71, 83, 83, 86, 86, 90, 90, 98, 98, 101, 101, 107, 107, 121, 121, 125, 125, 128, 128, 194, 194, 203, 203, 408, 408, 414, 414, 428, 428, 464, 464, 564, 564, 569, 569, 577, 577, 585, 585, 595, 595, 603, 603, 848, 848, 852, 852, 895, 895, 903, 903, 1028, 1028, 1068, 1068, 1182, 1182, 1190, 1190, 1241, 1241, 1279, 1279, 1325, 1325, 1337, 1337, 2905, 2905, 3005, 3005]}, "(0, 0, ζ)": {"ζ = 0": [0, 0, 0, 46, 50, 55, 57, 59, 62, 64, 66, 68, 69, 73, 73, 76, 78, 85, 86, 93, 98, 103, 105, 106, 107, 108, 112, 119, 124, 127, 127, 134, 191, 198, 201, 228, 408, 409, 413, 416, 427, 430, 463, 465, 564, 567, 571, 576, 576, 579, 585, 585, 593, 595, 597, 599, 843, 849, 850, 868, 890, 891, 901, 907, 1027, 1061, 1064, 1070, 1180, 1191, 1191, 1197, 1230, 1241, 1261, 1276, 1322, 1327, 1330, 1345, 2904, 2970, 2989, 2990], "ζ = 1/4*": [21, 25, 36, 47, 51, 52, 56, 57, 59, 65, 65, 66, 70, 71, 74, 75, 76, 83, 87, 89, 97, 98, 103, 106, 107, 110, 117, 118, 125, 126, 129, 135, 193, 197, 204, 221, 408, 412, 412, 417, 433, 434, 458, 460, 564, 565, 571, 574, 578, 580, 584, 585, 594, 594, 597, 599, 844, 848, 854, 866, 891, 892, 899, 904, 1032, 1056, 1064, 1068, 1182, 1191, 1193, 1196, 1231, 1239, 1262, 1273, 1323, 1329, 1333, 1344, 2918, 2973, 2978, 2987], "ζ = 1/2": [38, 38, 45, 45, 52, 52, 55, 55, 57, 57, 66, 66, 72, 72, 73, 73, 82, 82, 88, 88, 91, 91, 104, 104, 113, 113, 115, 115, 126, 126, 133, 133, 196, 196, 211, 211, 410, 410, 416, 416, 445, 445, 447, 447, 564, 564, 572, 572, 582, 582, 583, 583, 594, 594, 598, 598, 846, 846, 861, 861, 895, 895, 898, 898, 1044, 1044, 1065, 1065, 1188, 1188, 1194, 1194, 1235, 1235, 1266, 1266, 1326, 1326, 1341, 1341, 2950, 2950, 2980, 2980]}}, "density_of_states": {"bin_width_cm-1": 200, "percent_of_modes": [40, 2, 23, 1, 10, 9, 10, 0, 0, 0, 0, 0, 0, 0, 5, 0]}, "mean_frequency_cm-1": 619, "mean_frequency_by_element_cm-1": {"Rb": 74, "H": 1635, "S": 668, "O": 489}, "debye_temperature_of_the_mean_frequency_K": 1187, "widest_gap_cm-1": 1550, "branch_groups": [{"branches": 32, "range_cm-1": [0, 140], "kinetic_energy_percent": {"O": 51, "Rb": 37, "S": 11}}, {"branches": 4, "range_cm-1": [191, 229], "kinetic_energy_percent": {"O": 84, "S": 11}}, {"branches": 4, "range_cm-1": [407, 417], "kinetic_energy_percent": {"O": 98}}, {"branches": 4, "range_cm-1": [426, 466], "kinetic_energy_percent": {"O": 94}}, {"branches": 8, "range_cm-1": [562, 587], "kinetic_energy_percent": {"O": 78, "S": 20}}, {"branches": 4, "range_cm-1": [593, 606], "kinetic_energy_percent": {"O": 77, "S": 20}}, {"branches": 4, "range_cm-1": [843, 876], "kinetic_energy_percent": {"O": 67, "S": 29}}, {"branches": 4, "range_cm-1": [890, 909], "kinetic_energy_percent": {"H": 90}}, {"branches": 4, "range_cm-1": [1026, 1070], "kinetic_energy_percent": {"O": 82, "S": 16}}, {"branches": 8, "range_cm-1": [1170, 1286], "kinetic_energy_percent": {"O": 54, "S": 41}}, {"branches": 4, "range_cm-1": [1322, 1354], "kinetic_energy_percent": {"H": 81, "O": 10}}, {"branches": 4, "range_cm-1": [2904, 3021], "kinetic_energy_percent": {"H": 93}}], "zero_point_energy_meV_per_atom": 115.1, "vibrational_free_energy_meV_per_atom": {"50 K": 114, "100 K": 111, "200 K": 97, "298 K": 77, "600 K": -14, "1000 K": -182}, "vibrational_entropy_J_per_K_mol_atoms": {"50 K": 4.0, "100 K": 9.4, "200 K": 16.8, "298 K": 22.4, "600 K": 34.8, "1000 K": 45.7}, "isochoric_heat_capacity_J_per_K_mol_atoms": {"50 K": 6.2, "100 K": 9.2, "200 K": 12.6, "298 K": 15.2, "600 K": 20.0, "1000 K": 22.4}, "isochoric_specific_heat_at_298_K_J_per_g_K": 0.583, "mean_on_site_force_constant_N_per_m": {"Rb": 32, "H": 209, "S": 1266, "O": 396}, "rms_displacement_along_one_axis_at_298_K_Å": {"Rb": 0.158, "H": 0.192, "S": 0.135, "O": 0.185}, "rms_displacement_along_one_axis_at_0_K_Å": {"Rb": 0.055, "H": 0.128, "S": 0.052, "O": 0.077}, "rms_displacement_by_axis_at_298_K_Å": {"Rb": {"a": 0.154, "b": 0.16, "c": 0.155}, "H": {"a": 0.189, "b": 0.195, "c": 0.193}, "S": {"a": 0.133, "b": 0.128, "c": 0.136}, "O": {"a": 0.179, "b": 0.179, "c": 0.184}}}, "ground_state": {"method": "r²SCAN", "program": "dft", "energy_above_hull_meV_per_atom": 0, "magnetic_order": "none"}, "notes_on_the_results": {"notes": ["The zone's boundary is listed only where a wave doubles the cell. The softest mode there has 47% of its kinetic energy on Rb, 36% on O and 17% on S, and moves the atoms mostly along c. O moves furthest."]}, "run_times": {"this_property": ["r²SCAN single point (28 atoms, 32 k-points): 25 s on 4 vCPUs (AMD EPYC).", "r²SCAN single point, 189 runs: from 5 s (28 atoms, 32 k-points) to 28 s (56 atoms, 16 k-points) on 16 vCPUs (AMD EPYC), summing to 58 min.", "r²SCAN DFPT permittivity and Born charges with their ground state (28 atoms, 3×3×3 k-mesh, further k-points of its own for the field's response): 22 s on 16 vCPUs (AMD EPYC).", "phonopy, phonon spectrum and thermal properties from given force constants (28 atoms): 6 s on 4 vCPUs (AMD EPYC).", "phonopy, phonon density of states from given force constants (28 atoms): 3 s on 4 vCPUs (AMD EPYC).", "phonopy, phonon dispersion from given force constants (28 atoms): 2 s on 4 vCPUs (AMD EPYC).", "Together these used 16 vCPU-hours."]}}